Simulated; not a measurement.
{"formula": "Ba6PtZn", "space_group": "P-31c", "property": "orbital make-up of the electronic states", "method": {"name": "r²SCAN, with Löwdin's projections of the states", "program": "our DFT code", "known_error": "In our tests on 61 crystals, our DFT code and VASP agreed within 0.05 eV on a centre and 1 point on a share nine times in ten, but another choice of orbitals often changes a share by 10 to 60% of itself, and typically moves a centre by 0.1 eV, or by 0.3 for an early metal's d and 0.7 for a metal's p."}, "notes": ["Our DFT code projects the states on free atoms' orbitals, made orthogonal by Löwdin's method, and our own script averages over energy, so counts and shares are approximate.", "The values leave out spin–orbit coupling.", "The remaining notes are on the crystal's structure and ground state.", "r²SCAN can give a metal moments that are too large, or that the real one lacks, and can choose the wrong order."], "caution": "The crystal's structure or ground state is in some doubt; see the notes after the results.", "values": {"filled_shells": null, "shares_at_the_fermi_level_percent": null}, "structure": {"cell": {"a": 8.004, "c": 15.318}, "sites": [["Ba", "12i", 0.0027, 0.3199, 0.6202], ["Pt", "2b", 0, 0, 0], ["Zn", "2c", "1/3", "2/3", 0.25]], "relaxed_in": "r²SCAN", "starting_structure": "a calculated one from the Alexandria database"}, "ground_state": {"method": "r²SCAN", "program": "our DFT code", "energy_above_hull_meV_per_atom": 40, "magnetic_order": "ferromagnetic", "kind_of_order_is_decided_in_this_method": false}, "notes_on_the_results": {"notes": ["A run for this analysis departs from the ground state's: a moment differs by 0.19 μB. So one of the two isn't converged, or they are in different states. For that reason its figures, which follow, don't count as the crystal's values. Filled states per atom, of the shells that this analysis covers, with their centre, and in brackets their mean energies around the 10% and the 90% mark: Ba 5p, 6.0 electrons at −14.62 eV (−14.78 to −14.49); Pt 5d, 9.5 electrons at −3.17 eV (−3.23 to −3.06); Zn 3d, 10.0 electrons at −7.49 eV (−7.52 to −7.45). Energies are from the Fermi level, and states are counted down to −12 eV, or −17 for Ba 5p and Zn 3d. A shell may have gaps between its marks, and a little weight in a distant band can pull either one far out.", "A run for this analysis departs from the ground state's: a moment differs by 0.19 μB. So one of the two isn't converged, or they are in different states. For that reason its figures, which follow, don't count as the crystal's values. States at the Fermi level, per eV and per atom of each element: Ba 5d 0.692, Pt 5d 0.037 and Zn 3d 0.003. So the states there are 78% Ba 5d, 1% Pt 5d and 21% in other orbitals. The d shell of Ba is wide enough to take in part of its neighbours' states, so its share can be too high. All the states, of both spins, per eV and atom: 0.665 at the Fermi level. Below it they average 0.840 over 0.3 eV and 0.797 over 1.5 eV, and above it 0.989 and 1.636. Within 1.5 eV of the Fermi level, and averaged over about 0.1 eV, that density is highest (2.63) at +0.55 eV, and stays above half of that from +0.33 to +1.43 eV. It is lowest (0.52) at −0.65 eV.", "The remaining notes are on the crystal's structure and ground state.", "The magnetic order is undecided, since no order with opposed spins was tried."]}, "run_times": {"this_property": ["Our DFT code, r²SCAN single point with density of states, 8 runs (16 atoms, 500-point k-mesh for the density of states, spin-polarised): from 2.5 min (75 k-points) to 9.4 min (256 k-points) on 16 vCPUs, summing to 40 min.", "Of these, the runs added for the analysis of the shells (methods run: r²SCAN) used 5.5 vCPU-hours.", "Of these, the runs added for the analysis of the Fermi level (methods run: r²SCAN) used 5.2 vCPU-hours.", "A calculation may also rest on runs that weren't added for it."]}}